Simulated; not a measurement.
{"formula": "V3Pt", "space_group": "Pm-3n", "property": "relaxed structure and formation energy", "method": {"name": "r²SCAN", "program": "our DFT code", "known_error": "On magnetic metals in our tests, it missed measured formation enthalpies by 0.08 eV per atom and volumes by 2% on average."}, "notes": ["A learned potential took the relaxation's first steps, and DFT finished it. No distortion of lower symmetry was looked for, except any that an order of spins or orbitals brings, so the crystal may be unstable against one.", "The values with spin–orbit coupling rest on a further run, with no atom moved and the spins started along c. All the others leave it out. In our tests on six compounds, our DFT code and VASP differed by 0.01 eV per atom on average in the coupling's effect on the formation energy.", "The hull is built from a list of measured and predicted phases of these elements, in the same method. Most of those were relaxed by a learned potential and then loosely by DFT, which in a few left the potential's cell as it was.", "In our tests the cohesive energies of 22 transition metals missed by 0.4 eV per atom on average, and a compound carries its elements' errors in proportion.", "The states at the Fermi level are averaged over about 0.1 eV.", "The formation energy is relative to bcc V and fcc Pt.", "r²SCAN can give a metal moments that are too large, or that the real one lacks, and can choose the wrong order."], "structure": {"cell": {"a": 4.794}, "sites": [["V", "6c", 0.25, 0, 0.5], ["Pt", "2a", 0, 0, 0]], "relaxed_in": "r²SCAN", "before_relaxation": {"source": "a measured one from the Crystallography Open Database", "space_group": "Pm-3n", "cell": {"a": 4.814}, "sites": [["V", "6c", 0.25, 0, 0.5], ["Pt", "2a", 0, 0, 0]]}}, "values": {"formation_energy_eV_per_atom": -0.492, "energy_above_hull_meV_per_atom": 0, "cohesive_energy_eV_per_atom": 5.42, "band_gap_eV": 0.0, "states_at_fermi_level_per_eV_per_atom": 1.03, "unenhanced_sommerfeld_coefficient_mJ_per_K2_per_mol_of_atoms": 2.43, "density_g_per_cm3": 10.49, "volume_Å3_per_atom": 13.77, "magnetic_order": "antiferromagnetic", "kind_of_order_is_decided_in_this_method": true, "net_moment_μB_per_formula_unit": 0.0, "formation_energy_with_spin_orbit_eV_per_atom": -0.503, "band_gap_with_spin_orbit_eV": 0.0, "states_at_fermi_level_with_spin_orbit_per_eV_per_atom": 1.05, "dimensions_of_bonding": 3, "is_polar": false, "nearest_neighbours_Å": {"V–V": 2.4, "V–Pt": 2.68}, "neighbours": {"V": "10 V (2 at 2.40 and 8 at 2.94 Å) and 4 Pt at 2.68 Å", "Pt": "12 V at 2.68 Å [icosahedron]"}, "lowest_mixture_of_other_formulas": [{"formula": "V5Pt", "space_group": "C2/m", "share_of_atoms": 0.75, "formation_energy_eV_per_atom": -0.323, "structure_is_from": "Alexandria"}, {"formula": "VPt", "space_group": "Pmma", "share_of_atoms": 0.25, "formation_energy_eV_per_atom": -0.678, "structure_is_from": "the Materials Project"}], "energy_above_that_mixture_meV_per_atom": -80}, "measured": ["Measured at an unlisted temperature: a = 4.814 Å (Matthias et al., Journal of Physics and Chemistry of Solids 19, 130, 1961; COD 1538794). The relaxed volume is 1.2% smaller.", "The measured superconducting critical temperature is 2.8 K (quoted by Levanyuk and Suris, Soviet Physics Uspekhi, 1967).", "Measured: band gap 0 eV (A15, a metal, no gap).", "Measured: volume 13.89 Å³/atom (diffraction).", "Measured: volume 13.95 Å³/atom (diffraction)."], "notes_on_the_results": {"notes": ["Learned potentials relaxed some other structures of this formula and put them higher, and DFT didn't calculate them. The nearest are in space groups Pm-3m and P6_3/mmc, and are estimated to lie about 220 and 250 meV per atom higher.", "The relaxed crystal is itself among the listed phases, one from the Materials Project, and the Materials Project or the COD lists a sample in its space group."]}, "run_times": {"relaxation_and_ground_state": ["Our DFT code, r²SCAN single point, 14 runs (8 atoms): from 3 s (500 k-points, light settings) to 77 s (864 k-points, spin-polarised) on 4 vCPUs (AMD EPYC), summing to 6.8 min.", "Our DFT code, r²SCAN single point, 4 runs (spin-polarised): from 17 s (16 atoms, 6×6×6 k-mesh, light settings) to 65 s (16 atoms, 250 k-points, light settings) on 16 vCPUs (AMD EPYC), summing to 2.4 min.", "Our DFT code, r²SCAN relaxation, 4 runs (8 atoms, 500 k-points, spin-polarised): from 33 s (4 steps) to 3.4 min (6 steps) on 16 vCPUs, summing to 6.6 min.", "Our DFT code, r²SCAN single point with band energies (8 atoms, 864 k-points, bands at 301 k-points, spin-polarised): 44 s on 16 vCPUs (AMD EPYC).", "Our DFT code, r²SCAN single point with density of states (8 atoms, 216 k-points, 1,728-point k-mesh for the density of states, spin-polarised): 21 s on 16 vCPUs (AMD EPYC).", "Our DFT code, r²SCAN+SOC single point with density of states (8 atoms, 216 k-points, 1,728-point k-mesh for the density of states): 3.6 min on 16 vCPUs (AMD EPYC).", "Together these used 4.1 vCPU-hours."]}}